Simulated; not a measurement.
{"material": "amorphous Nb₀.₈Y₀.₂O₂.₃ on GaN", "family": "amorphous insulators on GaN and silicon carbide", "design": {"channel": "GaN", "host": "Nb", "guest": "Y", "share": 0.2, "nitrogen": 0}, "what": "one periodic stack of amorphous Nb₀.₈Y₀.₂O₂.₃ and GaN(0001), with two interfaces", "formula": "Ga120Nb24Y6H18N120O78", "method": "Quenched from the melt with the learned potential PET-MAD, and partly relaxed in r²SCAN with the channel's inner planes held. The barriers use this stack's line-up, HSE06 edges for the channel, and dielectric-dependent PBE0 edges for the vibrating glass. The channel is two mirrored halves, whose backs are capped with hydrogen and face each other across a gap.", "check_against_measurements": {"summary": "Barriers for holes were compared with 18 photoemission values from three groups, mostly of simple oxides on GaN. A change of insulator within one group's values was 0.63 eV off, against 1.03 eV for predicting no change, but among the metal oxides alone it was hardly better than predicting no change. Barriers for electrons failed the same check (1.6 eV off, no better than no change), and oxynitrides, the interface's own dipole and the other properties are unchecked.", "properties": {"barrier for holes": {"bar": "missed, with an error in a change of 0.63 eV, where 0.5 was allowed and predicting no change gives 1.03", "least_change_taken_as_resolved": "0.65 eV"}}, "failed": {"barrier for electrons": "an error in a change of 1.63 eV, against a bar of 0.50 and 1.60 for predicting no change"}}, "known_limit": "Against 12 measured cases on GaN and SiC, ten of this method's conduction edges were within about 0.8 eV, as often high as low. MgO's was about 3 eV too low, and that of an oxide of Al and Ti 1.5 eV too high. So a change in the barrier for electrons between insulators was no better than predicting none.", "caveats": ["By our own rule, a cell is partly crystallised if its cations' strongest Bragg peak is over half a perfect crystal's. Glassy ones have 0.15 to 0.4 of it, and some lie between.", "The hybrid's gaps of these glasses can miss those of real films by about 2 eV either way. Silica's is 9.9 eV against a measured 8.9 (Afanas'ev and Stesmans, 2000), and MgO's barriers on GaN are 2.3 eV for holes and 0.1 for electrons, against a measured 1.2 and 2.8 (Supardan and colleagues, 2019)."], "quench_ps": 13.8, "partly_crystallised": false, "strongest_bragg_peak_of_the_cations": 0.303, "barriers_ev": {"electrons": 0.97, "holes": 1.18}, "r2scan_gap_at_one_k_point_ev": 2.337, "largest_force_left_ev_angstrom": 0.067, "structure_from_learned_potential": {"lattice_angstrom": [[9.567, 5.524, 0.0], [-9.567, 5.524, 0.0], [0.0, 0.0, 46.898]], "sites_fractional": [["Ga", 0.9965, 0.4999, 0.5997], ["Ga", 0.1651, 0.8331, 0.5916], ["Ga", 0.9988, 0.0043, 0.5989], ["Ga", 0.1656, 0.3376, 0.5992], ["Ga", 0.336, 0.6698, 0.5995], ["Ga", 0.3319, 0.1689, 0.5974], ["Ga", 0.4978, 0.5, 0.5983], ["Ga", 0.6662, 0.8361, 0.5993], ["Ga", 0.5033, 0.002, 0.5976], ["Ga", 0.6658, 0.3348, 0.597], ["Ga", 0.8309, 0.6649, 0.5994], ["Ga", 0.8319, 0.1679, 0.5978], ["N", 0.1648, 0.6656, 0.5851], ["N", 0.3331, 0.0008, 0.5848], ["N", 0.1655, 0.1697, 0.5852], ["N", 0.3326, 0.5011, 0.5846], ["N", 0.5011, 0.8355, 0.5844], ["N", 0.4989, 0.3341, 0.5838], ["N", 0.6661, 0.6679, 0.5857], ["N", 0.8327, 0.0015, 0.5841], ["N", 0.6674, 0.1698, 0.5836], ["N", 0.8331, 0.5014, 0.5843], ["N", 0.998, 0.8352, 0.5853], ["N", 0.999, 0.3358, 0.5848], ["Ga", 0.1665, 0.6643, 0.5427], ["Ga", 0.3352, 0.0017, 0.5422], ["Ga", 0.1662, 0.1676, 0.5433], ["Ga", 0.3332, 0.4997, 0.5433], ["Ga", 0.5006, 0.8333, 0.5432], ["Ga", 0.5004, 0.3341, 0.5426], ["Ga", 0.6664, 0.6669, 0.5436], ["Ga", 0.8327, 0.0002, 0.543], ["Ga", 0.6675, 0.1675, 0.5426], ["Ga", 0.8336, 0.5001, 0.543], ["Ga", 0.9978, 0.8335, 0.5426], ["Ga", 0.9998, 0.3335, 0.5433], ["N", 0.0, 0.5, 0.5292], ["N", 0.1667, 0.8333, 0.5292], ["N", 0.0, 0.0, 0.5292], ["N", 0.1667, 0.3333, 0.5292], ["N", 0.3333, 0.6667, 0.5292], ["N", 0.3333, 0.1667, 0.5292], ["N", 0.5, 0.5, 0.5292], ["N", 0.6667, 0.8333, 0.5292], ["N", 0.5, 0.0, 0.5292], ["N", 0.6667, 0.3333, 0.5292], ["N", 0.8333, 0.6667, 0.5292], ["N", 0.8333, 0.1667, 0.5292], ["Ga", 0.0, 0.5, 0.4875], ["Ga", 0.1667, 0.8333, 0.4875], ["Ga", 0.0, 0.0, 0.4875], ["Ga", 0.1667, 0.3333, 0.4875], ["Ga", 0.3333, 0.6667, 0.4875], ["Ga", 0.3333, 0.1667, 0.4875], ["Ga", 0.5, 0.5, 0.4875], ["Ga", 0.6667, 0.8333, 0.4875], ["Ga", 0.5, 0.0, 0.4875], ["Ga", 0.6667, 0.3333, 0.4875], ["Ga", 0.8333, 0.6667, 0.4875], ["Ga", 0.8333, 0.1667, 0.4875], ["N", 0.1667, 0.6667, 0.4739], ["N", 0.3333, 1.0, 0.4739], ["N", 0.1667, 0.1667, 0.4739], ["N", 0.3333, 0.5, 0.4739], ["N", 0.5, 0.8333, 0.4739], ["N", 0.5, 0.3333, 0.4739], ["N", 0.6667, 0.6667, 0.4739], ["N", 0.8333, 1.0, 0.4739], ["N", 0.6667, 0.1667, 0.4739], ["N", 0.8333, 0.5, 0.4739], ["N", 0.0, 0.8333, 0.4739], ["N", 1.0, 0.3333, 0.4739], ["Ga", 0.1667, 0.6667, 0.4321], ["Ga", 0.3333, 1.0, 0.4321], ["Ga", 0.1667, 0.1667, 0.4321], ["Ga", 0.3333, 0.5, 0.4321], ["Ga", 0.5, 0.8333, 0.4321], ["Ga", 0.5, 0.3333, 0.4321], ["Ga", 0.6667, 0.6667, 0.4321], ["Ga", 0.8333, 1.0, 0.4321], ["Ga", 0.6667, 0.1667, 0.4321], ["Ga", 0.8333, 0.5, 0.4321], ["Ga", 0.0, 0.8333, 0.4321], ["Ga", 1.0, 0.3333, 0.4321], ["N", 0.0, 0.5, 0.4185], ["N", 0.1667, 0.8333, 0.4185], ["N", 0.0, 0.0, 0.4185], ["N", 0.1667, 0.3333, 0.4185], ["N", 0.3333, 0.6667, 0.4185], ["N", 0.3333, 0.1667, 0.4185], ["N", 0.5, 0.5, 0.4185], ["N", 0.6667, 0.8333, 0.4185], ["N", 0.5, 0.0, 0.4185], ["N", 0.6667, 0.3333, 0.4185], ["N", 0.8333, 0.6667, 0.4185], ["N", 0.8333, 0.1667, 0.4185], ["Ga", 0.0, 0.5, 0.3768], ["Ga", 0.1667, 0.8333, 0.3768], ["Ga", 0.0, 0.0, 0.3768], ["Ga", 0.1667, 0.3333, 0.3768], ["Ga", 0.3333, 0.6667, 0.3768], ["Ga", 0.3333, 0.1667, 0.3768], ["Ga", 0.5, 0.5, 0.3768], ["Ga", 0.6667, 0.8333, 0.3768], ["Ga", 0.5, 0.0, 0.3768], ["Ga", 0.6667, 0.3333, 0.3768], ["Ga", 0.8333, 0.6667, 0.3768], ["Ga", 0.8333, 0.1667, 0.3768], ["N", 0.1667, 0.6667, 0.3631], ["N", 0.3333, 1.0, 0.3631], ["N", 0.1667, 0.1667, 0.3631], ["N", 0.3333, 0.5, 0.3631], ["N", 0.5, 0.8333, 0.3631], ["N", 0.5, 0.3333, 0.3631], ["N", 0.6667, 0.6667, 0.3631], ["N", 0.8333, 1.0, 0.3631], ["N", 0.6667, 0.1667, 0.3631], ["N", 0.8333, 0.5, 0.3631], ["N", 0.0, 0.8333, 0.3631], ["N", 1.0, 0.3333, 0.3631], ["H", 0.3333, 1.0, 0.3414], ["H", 0.1667, 0.1667, 0.3414], ["H", 0.3333, 0.5, 0.3414], ["H", 0.5, 0.8333, 0.3414], ["H", 0.6667, 0.6667, 0.3414], ["H", 0.6667, 0.1667, 0.3414], ["H", 0.8333, 0.5, 0.3414], ["H", 0.0, 0.8333, 0.3414], ["H", 1.0, 0.3333, 0.3414], ["Ga", 0.9991, 0.5, 0.9986], ["Ga", 0.1671, 0.8296, 0.9995], ["Ga", 0.9998, 0.0013, 0.9991], ["Ga", 0.17, 0.3326, 0.0], ["Ga", 0.3328, 0.6612, 0.9996], ["Ga", 0.3366, 0.1657, 0.9996], ["Ga", 0.4981, 0.495, 0.9986], ["Ga", 0.6602, 0.8285, 0.0023], ["Ga", 0.4988, 0.9969, 0.0033], ["Ga", 0.6659, 0.3341, 0.0031], ["Ga", 0.8346, 0.668, 0.0008], ["Ga", 0.8303, 0.171, 0.9984], ["N", 0.1662, 0.6621, 0.0132], ["N", 0.331, 0.9969, 0.0137], ["N", 0.1675, 0.1636, 0.013], ["N", 0.3346, 0.4972, 0.0143], ["N", 0.4946, 0.8268, 0.0151], ["N", 0.4983, 0.3321, 0.0146], ["N", 0.664, 0.6613, 0.0139], ["N", 0.8309, 0.0019, 0.0127], ["N", 0.6659, 0.1668, 0.0148], ["N", 0.8365, 0.5028, 0.0141], ["N", 0.0033, 0.8366, 0.0134], ["N", 0.0007, 0.3338, 0.0125], ["Ga", 0.1667, 0.6657, 0.0549], ["Ga", 0.3323, 0.9997, 0.0553], ["Ga", 0.1669, 0.1662, 0.0549], ["Ga", 0.334, 0.4998, 0.0552], ["Ga", 0.4987, 0.8314, 0.0561], ["Ga", 0.4992, 0.3336, 0.0556], ["Ga", 0.6658, 0.6648, 0.0553], ["Ga", 0.8336, 0.001, 0.0548], ["Ga", 0.6675, 0.1669, 0.056], ["Ga", 0.8348, 0.5011, 0.0555], ["Ga", 0.001, 0.8343, 0.055], ["Ga", 0.0002, 0.3338, 0.0546], ["N", 0.0, 0.5, 0.069], ["N", 0.1667, 0.8333, 0.069], ["N", 0.0, 0.0, 0.069], ["N", 0.1667, 0.3333, 0.069], ["N", 0.3333, 0.6667, 0.069], ["N", 0.3333, 0.1667, 0.069], ["N", 0.5, 0.5, 0.069], ["N", 0.6667, 0.8333, 0.069], ["N", 0.5, 0.0, 0.069], ["N", 0.6667, 0.3333, 0.069], ["N", 0.8333, 0.6667, 0.069], ["N", 0.8333, 0.1667, 0.069], ["Ga", 0.0, 0.5, 0.1108], ["Ga", 0.1667, 0.8333, 0.1108], ["Ga", 0.0, 0.0, 0.1108], ["Ga", 0.1667, 0.3333, 0.1108], ["Ga", 0.3333, 0.6667, 0.1108], ["Ga", 0.3333, 0.1667, 0.1108], ["Ga", 0.5, 0.5, 0.1108], ["Ga", 0.6667, 0.8333, 0.1108], ["Ga", 0.5, 0.0, 0.1108], ["Ga", 0.6667, 0.3333, 0.1108], ["Ga", 0.8333, 0.6667, 0.1108], ["Ga", 0.8333, 0.1667, 0.1108], ["N", 0.1667, 0.6667, 0.1244], ["N", 0.3333, 1.0, 0.1244], ["N", 0.1667, 0.1667, 0.1244], ["N", 0.3333, 0.5, 0.1244], ["N", 0.5, 0.8333, 0.1244], ["N", 0.5, 0.3333, 0.1244], ["N", 0.6667, 0.6667, 0.1244], ["N", 0.8333, 1.0, 0.1244], ["N", 0.6667, 0.1667, 0.1244], ["N", 0.8333, 0.5, 0.1244], ["N", 0.0, 0.8333, 0.1244], ["N", 1.0, 0.3333, 0.1244], ["Ga", 0.1667, 0.6667, 0.1661], ["Ga", 0.3333, 1.0, 0.1661], ["Ga", 0.1667, 0.1667, 0.1661], ["Ga", 0.3333, 0.5, 0.1661], ["Ga", 0.5, 0.8333, 0.1661], ["Ga", 0.5, 0.3333, 0.1661], ["Ga", 0.6667, 0.6667, 0.1661], ["Ga", 0.8333, 1.0, 0.1661], ["Ga", 0.6667, 0.1667, 0.1661], ["Ga", 0.8333, 0.5, 0.1661], ["Ga", 0.0, 0.8333, 0.1661], ["Ga", 1.0, 0.3333, 0.1661], ["N", 0.0, 0.5, 0.1798], ["N", 0.1667, 0.8333, 0.1798], ["N", 0.0, 0.0, 0.1798], ["N", 0.1667, 0.3333, 0.1798], ["N", 0.3333, 0.6667, 0.1798], ["N", 0.3333, 0.1667, 0.1798], ["N", 0.5, 0.5, 0.1798], ["N", 0.6667, 0.8333, 0.1798], ["N", 0.5, 0.0, 0.1798], ["N", 0.6667, 0.3333, 0.1798], ["N", 0.8333, 0.6667, 0.1798], ["N", 0.8333, 0.1667, 0.1798], ["Ga", 0.0, 0.5, 0.2215], ["Ga", 0.1667, 0.8333, 0.2215], ["Ga", 0.0, 0.0, 0.2215], ["Ga", 0.1667, 0.3333, 0.2215], ["Ga", 0.3333, 0.6667, 0.2215], ["Ga", 0.3333, 0.1667, 0.2215], ["Ga", 0.5, 0.5, 0.2215], ["Ga", 0.6667, 0.8333, 0.2215], ["Ga", 0.5, 0.0, 0.2215], ["Ga", 0.6667, 0.3333, 0.2215], ["Ga", 0.8333, 0.6667, 0.2215], ["Ga", 0.8333, 0.1667, 0.2215], ["N", 0.1667, 0.6667, 0.2352], ["N", 0.3333, 1.0, 0.2352], ["N", 0.1667, 0.1667, 0.2352], ["N", 0.3333, 0.5, 0.2352], ["N", 0.5, 0.8333, 0.2352], ["N", 0.5, 0.3333, 0.2352], ["N", 0.6667, 0.6667, 0.2352], ["N", 0.8333, 1.0, 0.2352], ["N", 0.6667, 0.1667, 0.2352], ["N", 0.8333, 0.5, 0.2352], ["N", 0.0, 0.8333, 0.2352], ["N", 1.0, 0.3333, 0.2352], ["H", 0.3333, 1.0, 0.2569], ["H", 0.1667, 0.1667, 0.2569], ["H", 0.3333, 0.5, 0.2569], ["H", 0.5, 0.8333, 0.2569], ["H", 0.6667, 0.6667, 0.2569], ["H", 0.6667, 0.1667, 0.2569], ["H", 0.8333, 0.5, 0.2569], ["H", 0.0, 0.8333, 0.2569], ["H", 1.0, 0.3333, 0.2569], ["O", 0.6281, 0.1964, 0.9241], ["O", 0.8821, 0.8261, 0.7706], ["O", 0.8828, 0.2947, 0.9068], ["O", 0.7811, 1.0, 0.9241], ["O", 0.6062, 0.1782, 0.8045], ["O", 0.4057, 0.3641, 0.6905], ["O", 0.7737, 0.7565, 0.9092], ["Nb", 0.7219, 0.3235, 0.766], ["Nb", 0.6301, 0.3613, 0.8267], ["O", 0.1482, 0.4747, 0.6881], ["Y", 0.8232, 0.0796, 0.7229], ["O", 0.6913, 0.282, 0.8611], ["Nb", 0.8403, 0.9903, 0.6602], ["O", 0.6743, 0.3623, 0.9645], ["O", 0.6933, 0.6279, 0.7306], ["O", 0.2188, 0.0459, 0.8583], ["O", 0.9195, 0.816, 0.8611], ["O", 0.9626, 0.1838, 0.6846], ["O", 0.9279, 0.9992, 0.8215], ["O", 0.6926, 0.8557, 0.6381], ["O", 0.8498, 0.7088, 0.9623], ["Nb", 0.8477, 0.5304, 0.6662], ["O", 0.6319, 0.4274, 0.7917], ["Y", 0.3552, 0.5455, 0.6663], ["O", 0.4695, 0.4607, 0.9592], ["O", 0.3883, 0.3678, 0.9106], ["O", 0.9427, 0.1037, 0.7626], ["O", 0.1492, 0.5774, 0.799], ["Nb", 0.653, 0.1559, 0.6629], ["O", 0.6649, 0.4332, 0.9167], ["Nb", 0.368, 0.2581, 0.8661], ["O", 0.3302, 0.6185, 0.9611], ["O", 0.3467, 0.6762, 0.6371], ["O", 0.975, 0.5066, 0.9579], ["O", 0.8135, 0.5393, 0.8409], ["O", 0.9887, 0.0088, 0.6378], ["O", 0.8403, 0.3875, 0.8028], ["Nb", 0.5005, 0.7874, 0.8773], ["O", 0.6825, 0.036, 0.6851], ["Nb", 0.8368, 0.9505, 0.7832], ["Nb", 0.801, 0.3864, 0.9343], ["O", 0.1548, 0.361, 0.6383], ["O", 0.3449, 0.1799, 0.6366], ["O", 0.4002, 0.6974, 0.7572], ["O", 0.1671, 0.3964, 0.9123], ["O", 0.9947, 0.0802, 0.8868], ["O", 0.5594, 0.2984, 0.7421], ["O", 0.9741, 0.6762, 0.7901], ["O", 0.6613, 0.9335, 0.8026], ["O", 0.829, 0.3385, 0.6787], ["O", 0.2036, 0.6547, 0.9075], ["Nb", 0.105, 0.8639, 0.867], ["O", 0.9775, 0.0064, 0.9591], ["O", 0.5133, 0.9559, 0.852], ["O", 0.4836, 0.4743, 0.6377], ["Nb", 0.6331, 0.0339, 0.9338], ["O", 0.6906, 0.8786, 0.7486], ["Nb", 0.2592, 0.7204, 0.7735], ["Y", 0.7486, 0.5887, 0.8818], ["O", 0.5322, 0.0353, 0.6357], ["O", 0.7352, 0.1819, 0.75], ["O", 0.8064, 0.1079, 0.8539], ["O", 0.3725, 0.1712, 0.9611], ["O", 0.5563, 0.434, 0.8593], ["O", 0.1005, 0.8371, 0.9065], ["O", 0.4414, 0.4901, 0.7405], ["Nb", 0.0148, 0.3528, 0.6648], ["O", 0.8255, 0.2047, 0.9593], ["O", 0.5037, 0.9089, 0.9074], ["O", 0.0094, 0.429, 0.8511], ["O", 0.5036, 0.7007, 0.6992], ["O", 0.1594, 0.7477, 0.7467], ["Nb", 0.8093, 0.8363, 0.9437], ["O", 0.9801, 0.4911, 0.6392], ["O", 0.8291, 0.167, 0.6376], ["O", 0.947, 0.6464, 0.6943], ["Nb", 0.8719, 0.9725, 0.8595], ["O", 0.8461, 0.6491, 0.6379], ["Y", 0.9321, 0.6959, 0.7419], ["O", 0.1105, 0.7257, 0.8458], ["Nb", 0.5391, 0.9912, 0.8142], ["O", 0.8465, 0.4743, 0.7463], ["O", 0.9097, 0.5535, 0.9091], ["Nb", 0.5536, 0.4348, 0.721], ["O", 0.4333, 0.2254, 0.8313], ["Nb", 0.4797, 0.2856, 0.931], ["Y", 0.0002, 0.1937, 0.9307], ["O", 0.8412, 0.9157, 0.6943], ["O", 0.1788, 0.3269, 0.9611], ["Nb", 0.8503, 0.2814, 0.8671], ["O", 0.4089, 0.1689, 0.8988], ["O", 0.649, 0.8018, 0.9632], ["O", 0.5225, 0.1898, 0.6815], ["O", 0.6769, 0.8234, 0.8645], ["Nb", 0.33, 0.4866, 0.9362], ["Nb", 0.9776, 0.5694, 0.8172], ["Nb", 0.4836, 0.3171, 0.6585], ["O", 0.4293, 0.6256, 0.9019], ["Nb", 0.0903, 0.6839, 0.9292], ["O", 0.527, 0.9794, 0.9657], ["Nb", 0.5516, 0.6968, 0.7351], ["Y", 0.2172, 0.4976, 0.8709], ["O", 0.6564, 0.3365, 0.6369], ["O", 0.2535, 0.3274, 0.8586], ["O", 0.6655, 0.4694, 0.6844], ["O", 0.3641, 0.8867, 0.7951], ["O", 0.3721, 0.6856, 0.8504], ["O", 0.1734, 0.7951, 0.9613]]}, "structure_after_r2scan": {"lattice_angstrom": [[9.567, 5.524, 0.0], [-9.567, 5.524, 0.0], [0.0, 0.0, 46.898]], "sites_fractional": [["Ga", 0.9967, 0.4996, 0.5994], ["Ga", 0.1658, 0.8334, 0.5921], ["Ga", 0.9992, 0.0044, 0.5989], ["Ga", 0.166, 0.3376, 0.5989], ["Ga", 0.3368, 0.6696, 0.5995], ["Ga", 0.3326, 0.1692, 0.5974], ["Ga", 0.4984, 0.5, 0.5984], ["Ga", 0.6669, 0.8363, 0.5993], ["Ga", 0.504, 0.0022, 0.5976], ["Ga", 0.6661, 0.3348, 0.5971], ["Ga", 0.8316, 0.6648, 0.5992], ["Ga", 0.8325, 0.1679, 0.5977], ["N", 0.1655, 0.6659, 0.5852], ["N", 0.3338, 0.0011, 0.5849], ["N", 0.1662, 0.1697, 0.5851], ["N", 0.3333, 0.5011, 0.5845], ["N", 0.5017, 0.8358, 0.5844], ["N", 0.4996, 0.3344, 0.5838], ["N", 0.6668, 0.668, 0.5857], ["N", 0.8333, 0.0018, 0.5841], ["N", 0.668, 0.1701, 0.5836], ["N", 0.8335, 0.5013, 0.5842], ["N", 0.9987, 0.8354, 0.5853], ["N", 0.9995, 0.3359, 0.5846], ["Ga", 0.1666, 0.6644, 0.5428], ["Ga", 0.3352, 0.0017, 0.5424], ["Ga", 0.1663, 0.1677, 0.5433], ["Ga", 0.3334, 0.4998, 0.5433], ["Ga", 0.5007, 0.8334, 0.5432], ["Ga", 0.5005, 0.3343, 0.5427], ["Ga", 0.6664, 0.6669, 0.5437], ["Ga", 0.8328, 0.0002, 0.5431], ["Ga", 0.6676, 0.1676, 0.5426], ["Ga", 0.8336, 0.5, 0.543], ["Ga", 0.9978, 0.8336, 0.5427], ["Ga", 0.9999, 0.3335, 0.5433], ["N", 0.0, 0.5, 0.5292], ["N", 0.1667, 0.8333, 0.5292], ["N", 0.0, 0.0, 0.5292], ["N", 0.1667, 0.3333, 0.5292], ["N", 0.3333, 0.6667, 0.5292], ["N", 0.3333, 0.1667, 0.5292], ["N", 0.5, 0.5, 0.5292], ["N", 0.6667, 0.8333, 0.5292], ["N", 0.5, 0.0, 0.5292], ["N", 0.6667, 0.3333, 0.5292], ["N", 0.8333, 0.6667, 0.5292], ["N", 0.8333, 0.1667, 0.5292], ["Ga", 0.0, 0.5, 0.4875], ["Ga", 0.1667, 0.8333, 0.4875], ["Ga", 0.0, 0.0, 0.4875], ["Ga", 0.1667, 0.3333, 0.4875], ["Ga", 0.3333, 0.6667, 0.4875], ["Ga", 0.3333, 0.1667, 0.4875], ["Ga", 0.5, 0.5, 0.4875], ["Ga", 0.6667, 0.8333, 0.4875], ["Ga", 0.5, 0.0, 0.4875], ["Ga", 0.6667, 0.3333, 0.4875], ["Ga", 0.8333, 0.6667, 0.4875], ["Ga", 0.8333, 0.1667, 0.4875], ["N", 0.1667, 0.6667, 0.4739], ["N", 0.3333, 1.0, 0.4739], ["N", 0.1667, 0.1667, 0.4739], ["N", 0.3333, 0.5, 0.4739], ["N", 0.5, 0.8333, 0.4739], ["N", 0.5, 0.3333, 0.4739], ["N", 0.6667, 0.6667, 0.4739], ["N", 0.8333, 1.0, 0.4739], ["N", 0.6667, 0.1667, 0.4739], ["N", 0.8333, 0.5, 0.4739], ["N", 0.0, 0.8333, 0.4739], ["N", 1.0, 0.3333, 0.4739], ["Ga", 0.1667, 0.6667, 0.4321], ["Ga", 0.3333, 1.0, 0.4321], ["Ga", 0.1667, 0.1667, 0.4321], ["Ga", 0.3333, 0.5, 0.4321], ["Ga", 0.5, 0.8333, 0.4321], ["Ga", 0.5, 0.3333, 0.4321], ["Ga", 0.6667, 0.6667, 0.4321], ["Ga", 0.8333, 1.0, 0.4321], ["Ga", 0.6667, 0.1667, 0.4321], ["Ga", 0.8333, 0.5, 0.4321], ["Ga", 0.0, 0.8333, 0.4321], ["Ga", 1.0, 0.3333, 0.4321], ["N", 0.0, 0.5, 0.4185], ["N", 0.1667, 0.8333, 0.4185], ["N", 0.0, 0.0, 0.4185], ["N", 0.1667, 0.3333, 0.4185], ["N", 0.3333, 0.6667, 0.4185], ["N", 0.3333, 0.1667, 0.4185], ["N", 0.5, 0.5, 0.4185], ["N", 0.6667, 0.8333, 0.4185], ["N", 0.5, 0.0, 0.4185], ["N", 0.6667, 0.3333, 0.4185], ["N", 0.8333, 0.6667, 0.4185], ["N", 0.8333, 0.1667, 0.4185], ["Ga", 0.0, 0.5, 0.3768], ["Ga", 0.1667, 0.8333, 0.3768], ["Ga", 0.0, 0.0, 0.3768], ["Ga", 0.1667, 0.3333, 0.3768], ["Ga", 0.3333, 0.6667, 0.3768], ["Ga", 0.3333, 0.1667, 0.3768], ["Ga", 0.5, 0.5, 0.3768], ["Ga", 0.6667, 0.8333, 0.3768], ["Ga", 0.5, 0.0, 0.3768], ["Ga", 0.6667, 0.3333, 0.3768], ["Ga", 0.8333, 0.6667, 0.3768], ["Ga", 0.8333, 0.1667, 0.3768], ["N", 0.1667, 0.6667, 0.3631], ["N", 0.3333, 1.0, 0.3631], ["N", 0.1667, 0.1667, 0.3631], ["N", 0.3333, 0.5, 0.3631], ["N", 0.5, 0.8333, 0.3631], ["N", 0.5, 0.3333, 0.3631], ["N", 0.6667, 0.6667, 0.3631], ["N", 0.8333, 1.0, 0.3631], ["N", 0.6667, 0.1667, 0.3631], ["N", 0.8333, 0.5, 0.3631], ["N", 0.0, 0.8333, 0.3631], ["N", 1.0, 0.3333, 0.3631], ["H", 0.3333, 1.0, 0.3414], ["H", 0.1667, 0.1667, 0.3414], ["H", 0.3333, 0.5, 0.3414], ["H", 0.5, 0.8333, 0.3414], ["H", 0.6667, 0.6667, 0.3414], ["H", 0.6667, 0.1667, 0.3414], ["H", 0.8333, 0.5, 0.3414], ["H", 0.0, 0.8333, 0.3414], ["H", 1.0, 0.3333, 0.3414], ["Ga", 0.999, 0.5001, 0.9986], ["Ga", 0.1676, 0.8298, 0.9997], ["Ga", 0.0004, 0.0017, 0.999], ["Ga", 0.1704, 0.333, 0.9999], ["Ga", 0.3331, 0.6614, 0.9994], ["Ga", 0.3366, 0.1656, 0.9996], ["Ga", 0.4981, 0.4948, 0.9987], ["Ga", 0.661, 0.8284, 0.0023], ["Ga", 0.4996, 0.9968, 0.0031], ["Ga", 0.6662, 0.3346, 0.0027], ["Ga", 0.835, 0.6685, 0.0005], ["Ga", 0.8304, 0.1706, 0.9986], ["N", 0.1664, 0.6619, 0.0132], ["N", 0.332, 0.9972, 0.0136], ["N", 0.168, 0.1642, 0.0129], ["N", 0.335, 0.4975, 0.0141], ["N", 0.4951, 0.8268, 0.015], ["N", 0.4986, 0.3321, 0.0146], ["N", 0.6645, 0.6612, 0.0138], ["N", 0.8314, 0.0018, 0.0127], ["N", 0.6663, 0.1673, 0.0147], ["N", 0.8366, 0.503, 0.014], ["N", 0.0037, 0.8367, 0.0133], ["N", 0.001, 0.3341, 0.0124], ["Ga", 0.1667, 0.6656, 0.0549], ["Ga", 0.3325, 0.9998, 0.0553], ["Ga", 0.1669, 0.1663, 0.0548], ["Ga", 0.334, 0.4999, 0.0552], ["Ga", 0.4987, 0.8314, 0.056], ["Ga", 0.4993, 0.3336, 0.0556], ["Ga", 0.6658, 0.6647, 0.0553], ["Ga", 0.8336, 0.001, 0.0548], ["Ga", 0.6674, 0.167, 0.0559], ["Ga", 0.8347, 0.5012, 0.0554], ["Ga", 0.0009, 0.8344, 0.055], ["Ga", 0.0003, 0.3338, 0.0546], ["N", 0.0, 0.5, 0.069], ["N", 0.1667, 0.8333, 0.069], ["N", 0.0, 0.0, 0.069], ["N", 0.1667, 0.3333, 0.069], ["N", 0.3333, 0.6667, 0.069], ["N", 0.3333, 0.1667, 0.069], ["N", 0.5, 0.5, 0.069], ["N", 0.6667, 0.8333, 0.069], ["N", 0.5, 0.0, 0.069], ["N", 0.6667, 0.3333, 0.069], ["N", 0.8333, 0.6667, 0.069], ["N", 0.8333, 0.1667, 0.069], ["Ga", 0.0, 0.5, 0.1108], ["Ga", 0.1667, 0.8333, 0.1108], ["Ga", 0.0, 0.0, 0.1108], ["Ga", 0.1667, 0.3333, 0.1108], ["Ga", 0.3333, 0.6667, 0.1108], ["Ga", 0.3333, 0.1667, 0.1108], ["Ga", 0.5, 0.5, 0.1108], ["Ga", 0.6667, 0.8333, 0.1108], ["Ga", 0.5, 0.0, 0.1108], ["Ga", 0.6667, 0.3333, 0.1108], ["Ga", 0.8333, 0.6667, 0.1108], ["Ga", 0.8333, 0.1667, 0.1108], ["N", 0.1667, 0.6667, 0.1244], ["N", 0.3333, 1.0, 0.1244], ["N", 0.1667, 0.1667, 0.1244], ["N", 0.3333, 0.5, 0.1244], ["N", 0.5, 0.8333, 0.1244], ["N", 0.5, 0.3333, 0.1244], ["N", 0.6667, 0.6667, 0.1244], ["N", 0.8333, 1.0, 0.1244], ["N", 0.6667, 0.1667, 0.1244], ["N", 0.8333, 0.5, 0.1244], ["N", 0.0, 0.8333, 0.1244], ["N", 1.0, 0.3333, 0.1244], ["Ga", 0.1667, 0.6667, 0.1661], ["Ga", 0.3333, 1.0, 0.1661], ["Ga", 0.1667, 0.1667, 0.1661], ["Ga", 0.3333, 0.5, 0.1661], ["Ga", 0.5, 0.8333, 0.1661], ["Ga", 0.5, 0.3333, 0.1661], ["Ga", 0.6667, 0.6667, 0.1661], ["Ga", 0.8333, 1.0, 0.1661], ["Ga", 0.6667, 0.1667, 0.1661], ["Ga", 0.8333, 0.5, 0.1661], ["Ga", 0.0, 0.8333, 0.1661], ["Ga", 1.0, 0.3333, 0.1661], ["N", 0.0, 0.5, 0.1798], ["N", 0.1667, 0.8333, 0.1798], ["N", 0.0, 0.0, 0.1798], ["N", 0.1667, 0.3333, 0.1798], ["N", 0.3333, 0.6667, 0.1798], ["N", 0.3333, 0.1667, 0.1798], ["N", 0.5, 0.5, 0.1798], ["N", 0.6667, 0.8333, 0.1798], ["N", 0.5, 0.0, 0.1798], ["N", 0.6667, 0.3333, 0.1798], ["N", 0.8333, 0.6667, 0.1798], ["N", 0.8333, 0.1667, 0.1798], ["Ga", 0.0, 0.5, 0.2215], ["Ga", 0.1667, 0.8333, 0.2215], ["Ga", 0.0, 0.0, 0.2215], ["Ga", 0.1667, 0.3333, 0.2215], ["Ga", 0.3333, 0.6667, 0.2215], ["Ga", 0.3333, 0.1667, 0.2215], ["Ga", 0.5, 0.5, 0.2215], ["Ga", 0.6667, 0.8333, 0.2215], ["Ga", 0.5, 0.0, 0.2215], ["Ga", 0.6667, 0.3333, 0.2215], ["Ga", 0.8333, 0.6667, 0.2215], ["Ga", 0.8333, 0.1667, 0.2215], ["N", 0.1667, 0.6667, 0.2352], ["N", 0.3333, 1.0, 0.2352], ["N", 0.1667, 0.1667, 0.2352], ["N", 0.3333, 0.5, 0.2352], ["N", 0.5, 0.8333, 0.2352], ["N", 0.5, 0.3333, 0.2352], ["N", 0.6667, 0.6667, 0.2352], ["N", 0.8333, 1.0, 0.2352], ["N", 0.6667, 0.1667, 0.2352], ["N", 0.8333, 0.5, 0.2352], ["N", 0.0, 0.8333, 0.2352], ["N", 1.0, 0.3333, 0.2352], ["H", 0.3333, 1.0, 0.2569], ["H", 0.1667, 0.1667, 0.2569], ["H", 0.3333, 0.5, 0.2569], ["H", 0.5, 0.8333, 0.2569], ["H", 0.6667, 0.6667, 0.2569], ["H", 0.6667, 0.1667, 0.2569], ["H", 0.8333, 0.5, 0.2569], ["H", 0.0, 0.8333, 0.2569], ["H", 1.0, 0.3333, 0.2569], ["O", 0.6298, 0.1994, 0.9242], ["O", 0.8971, 0.8354, 0.7683], ["O", 0.881, 0.2923, 0.9069], ["O", 0.7824, 0.0008, 0.924], ["O", 0.6143, 0.184, 0.8042], ["O", 0.409, 0.3664, 0.6906], ["O", 0.7753, 0.7599, 0.9089], ["Nb", 0.7243, 0.3233, 0.7664], ["Nb", 0.6366, 0.3688, 0.8266], ["O", 0.1508, 0.4767, 0.6875], ["Y", 0.8268, 0.0814, 0.723], ["O", 0.704, 0.2938, 0.8609], ["Nb", 0.8404, 0.9913, 0.66], ["O", 0.6725, 0.3634, 0.9642], ["O", 0.6973, 0.6281, 0.7305], ["O", 0.2208, 0.0559, 0.8595], ["O", 0.9273, 0.826, 0.8617], ["O", 0.9643, 0.1845, 0.6844], ["O", 0.9385, 0.0007, 0.8205], ["O", 0.6927, 0.8562, 0.6379], ["O", 0.8512, 0.7094, 0.962], ["Nb", 0.848, 0.5295, 0.666], ["O", 0.6342, 0.4316, 0.7916], ["Y", 0.3599, 0.5485, 0.6671], ["O", 0.4709, 0.4622, 0.9592], ["O", 0.3939, 0.3744, 0.9105], ["O", 0.9486, 0.1104, 0.7623], ["O", 0.1561, 0.5825, 0.8], ["Nb", 0.6544, 0.1562, 0.6628], ["O", 0.6683, 0.4368, 0.9164], ["Nb", 0.3762, 0.2676, 0.8668], ["O", 0.3298, 0.6202, 0.9609], ["O", 0.3481, 0.6742, 0.637], ["O", 0.9738, 0.5062, 0.9579], ["O", 0.819, 0.5512, 0.8401], ["O", 0.9888, 0.0096, 0.6376], ["O", 0.8442, 0.3947, 0.803], ["Nb", 0.5068, 0.7924, 0.8777], ["O", 0.6843, 0.037, 0.6849], ["Nb", 0.8488, 0.9553, 0.7827], ["Nb", 0.8022, 0.3892, 0.9338], ["O", 0.1537, 0.3582, 0.6378], ["O", 0.3471, 0.1821, 0.6364], ["O", 0.4062, 0.6965, 0.7582], ["O", 0.1696, 0.3993, 0.912], ["O", 0.9925, 0.0955, 0.8856], ["O", 0.5622, 0.299, 0.7425], ["O", 0.9831, 0.6809, 0.7898], ["O", 0.6719, 0.9359, 0.8016], ["O", 0.8298, 0.3382, 0.6783], ["O", 0.2055, 0.6595, 0.9073], ["Nb", 0.1119, 0.8723, 0.8678], ["O", 0.9786, 0.0077, 0.959], ["O", 0.5227, 0.9619, 0.8516], ["O", 0.4859, 0.4754, 0.6377], ["Nb", 0.6367, 0.0379, 0.9341], ["O", 0.6982, 0.8793, 0.7481], ["Nb", 0.2677, 0.7236, 0.7745], ["Y", 0.7564, 0.5942, 0.8819], ["O", 0.5337, 0.0358, 0.6355], ["O", 0.7376, 0.1825, 0.7499], ["O", 0.809, 0.1121, 0.8494], ["O", 0.3698, 0.1731, 0.961], ["O", 0.5632, 0.4424, 0.8594], ["O", 0.098, 0.8386, 0.9072], ["O", 0.4447, 0.4901, 0.7407], ["Nb", 0.0172, 0.3532, 0.6645], ["O", 0.8245, 0.2024, 0.9593], ["O", 0.5088, 0.9157, 0.907], ["O", 0.0122, 0.4335, 0.8516], ["O", 0.5079, 0.7023, 0.6998], ["O", 0.1686, 0.7469, 0.7469], ["Nb", 0.8106, 0.8377, 0.9437], ["O", 0.9801, 0.4894, 0.6388], ["O", 0.8302, 0.1682, 0.6373], ["O", 0.9515, 0.6445, 0.6937], ["Nb", 0.8763, 0.9794, 0.8583], ["O", 0.8467, 0.6476, 0.6375], ["Y", 0.9438, 0.6979, 0.7416], ["O", 0.1146, 0.7337, 0.8459], ["Nb", 0.5537, 0.9977, 0.8142], ["O", 0.8495, 0.4748, 0.7467], ["O", 0.914, 0.5543, 0.9089], ["Nb", 0.558, 0.4367, 0.7216], ["O", 0.4423, 0.2301, 0.8323], ["Nb", 0.4827, 0.2908, 0.932], ["Y", 0.0012, 0.1956, 0.9307], ["O", 0.8429, 0.9169, 0.6938], ["O", 0.18, 0.3287, 0.961], ["Nb", 0.8555, 0.2801, 0.8667], ["O", 0.414, 0.1757, 0.8993], ["O", 0.651, 0.8028, 0.9632], ["O", 0.5235, 0.1898, 0.6814], ["O", 0.6831, 0.8312, 0.8637], ["Nb", 0.3308, 0.4882, 0.9362], ["Nb", 0.9836, 0.5762, 0.8178], ["Nb", 0.4851, 0.3177, 0.6588], ["O", 0.4337, 0.6313, 0.9024], ["Nb", 0.0927, 0.6869, 0.9295], ["O", 0.5275, 0.9803, 0.9655], ["Nb", 0.556, 0.6983, 0.7357], ["Y", 0.2222, 0.5043, 0.8709], ["O", 0.658, 0.337, 0.6368], ["O", 0.2626, 0.3368, 0.8582], ["O", 0.667, 0.4695, 0.6842], ["O", 0.3784, 0.8917, 0.7953], ["O", 0.3772, 0.6933, 0.8508], ["O", 0.1758, 0.7969, 0.9616]]}, "definitions": "The barrier for holes is the channel's valence edge less the insulator's, and that for electrons is the insulator's conduction edge less the channel's. By our own rule, the glass's valence edge passes over one filled level for every 20 anions, which in oxides usually puts it 0.2 to 0.7 eV under the highest, and with nitrogen can put it further. Its conduction edge passes over up to as many empty levels that are spread over fewer than ten atoms.", "run_times": ["r²SCAN and HSE06 on the channel's crystal (4 atoms): 11 s on 16 vCPUs (Intel Xeon).", "melt, quench and vibrations of the glass with PET-MAD, 6 runs (99 atoms): 2,454 to 2,585 s each on 4 vCPUs (AMD EPYC).", "r²SCAN relaxation of the glass in the DFT code, 6 runs (99 atoms): 217 to 1,347 s each on 16 vCPUs (AMD EPYC, Intel Xeon).", "levels of the glass in the DFT code, once with HSE06 and twice with dielectric-dependent PBE0, 6 runs (99 atoms): 314 to 1,065 s each on 16 vCPUs (AMD EPYC, Intel Xeon).", "melt and quench of the insulator on the channel with PET-MAD, 10 runs (276 atoms): 580 to 2,749 s each on 16 vCPUs (AMD EPYC, Intel Xeon).", "r²SCAN relaxation of the stack in the DFT code, 10 runs (366 atoms): 575 to 932 s each on 16 vCPUs (Intel Xeon)."]}